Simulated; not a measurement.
{"formula": "Ca4Bi2O", "space_group": "I4/mmm", "property": "large polarons", "method": {"name": "r²SCAN+rVV10, by Fröhlich's model and Feynman's solution of it, from the band masses, the Born charges and the vibrations at Γ, with the response to a field in r²SCAN", "program": "dft", "known_error": "In our tests on six simple semiconductors and halides, the electrons' coupling lay within 20% of the value that follows from measurements in five (listed by Devreese, arXiv:cond-mat/0004497) and was half of it in CuCl (whose measured phonon we took from memory), and holes, edges of d or f bands and compounds of Pb, Bi or Po weren't tested."}, "notes": ["Spin–orbit coupling is left out. Where an edge is made of the levels of Bi, other than s levels, it can change that carrier's mass severalfold, and the other values change with the mass.", "Masses are in electron masses, at the polar phonons' energy from each band edge, and α is the Fröhlich coupling. The model leaves out short-range forces, which can trap a carrier whatever its α.", "Here k is in the reciprocal vectors of the cell that is given.", "The remaining notes are on the crystal's structure and ground state.", "Without spin–orbit coupling, the gap in r²SCAN+rVV10 of a compound of Pb, Bi or Po can be far wider than the real one, as it is in PbTe and Bi₂Te₃.", "With spin–orbit coupling a gap in r²SCAN+rVV10 is usually too narrow, so it needn't be nearer the real one than the gap without."], "caution": "Some of these results are doubtful; see the notes after them.", "structure": {"cell": {"a": 4.716, "c": 16.418}, "sites": [["Ca", "4c", 0, 0.5, 0], ["Ca", "4e", 0, 0, 0.1631], ["Bi", "4e", 0, 0, 0.3594], ["O", "2a", 0, 0, 0]], "relaxed_in": "r²SCAN+rVV10", "starting_structure": "a calculated one from the Materials Project"}, "values": {"electron_frohlich_coupling": 0.948, "electron_polaron_binding_meV": 24, "electron_polaron_mass_m_e": 0.29, "hole_frohlich_coupling": 0.986, "hole_polaron_binding_meV": 25, "hole_polaron_mass_m_e": 0.39, "mean_longitudinal_polar_phonon_meV": 25}, "ground_state": {"method": "r²SCAN+rVV10", "program": "dft", "energy_above_hull_meV_per_atom": 0, "magnetic_order": "none"}, "notes_on_the_results": {"notes": ["ε∞ is 8.70 and ε₀ is 25.2, and 1/ε∞ − 1/ε₀, as a mean over directions, is 0.0729. The longitudinal polar modes that screen most lie between 13 and 46 meV. One mean stands for them only roughly.", "Electrons, at the zone-boundary point k = (0, 0, 1): the conductivity mass is 0.24, and α uses ⟨√m⟩² = 0.27. Summed over the polar modes, α is 0.95, and with a mean phonon of 25 meV the length √(ħ/2mω) is 23.8 Å. The polaron is bound by 23.9 meV, and its mass is 0.29. With the band's anisotropy, the coupling adds to the polaron's mass, to first order, as α = 1.06 would in a round band. By direction and band, the masses run from about 0.16 to 1.0 or more, so one mass stands for them only roughly.", "Holes, at Γ: the conductivity mass is 0.32, and α uses ⟨√m⟩² = 0.30, over 3 bands. Summed over the polar modes, α is 0.99, and with a mean phonon of 25 meV the length √(ħ/2mω) is 22.4 Å. The polaron is bound by 25.0 meV, and its mass is 0.39. By direction and band, the masses run from about 0.094 to 0.76 or more, so one mass stands for them only roughly.", "Each band within 0.12 eV of an edge is calculated out to 0.4 Å⁻¹ from it, and interpolated smoothly between the calculated directions. The conductivity mass is from the carriers' mean squared speed in those bands, by Boltzmann's weights. Their kT is set to two fifths of the phonons' energy, so that a parabolic band's current would be carried at that energy.", "For the coupling and the range of masses, a band is taken as a parabola in each direction, which understates α and the polaron's mass where it flattens further out. Where it doesn't reach the phonons' energy, the parabola is fitted where it comes nearest to that, and is rough. In the coupling, a split-off band counts by its Boltzmann factor at 300 K, or is left out if it's over 0.04 eV away and flat in some direction. A polaron's mass is the conductivity mass times the factor that Feynman's whole solution gives for the ellipsoid that best fits its band.", "With so narrow a calculated gap, ε∞ and a light band's mass can be far off, and the polarons' values with them."]}, "run_times": {"this_property": ["r²SCAN+rVV10 finite-difference Γ-point phonons with their ground state, 2 runs (7 atoms): 8.2 min (147 k-points) and 8.8 min (512 k-points) on 16 vCPUs.", "r²SCAN DFPT permittivity and Born charges with their ground state (7 atoms, 147 k-points, 384-point k-mesh for the field's response in a reduced basis): 94 s on 16 vCPUs (AMD EPYC).", "r²SCAN+rVV10 single point with band energies, 2 runs (7 atoms, 75 k-points, bands at 49 k-points): 12 to 13 s each on 4 vCPUs (Intel Xeon).", "Together these used 5.0 vCPU-hours."]}}